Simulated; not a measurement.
{"formula": "BaTeS3", "space_group": "Pnma", "property": "phonon spectrum", "method": {"name": "harmonic phonons by finite displacements in r²SCAN+rVV10", "program": "The DFT code for the forces and phonopy 4.13 for the interpolation, with our own scripts for the force constants and sums", "known_error": "In our tests of r²SCAN on insulators without moments, the highest optical frequency at Γ, without any longitudinal shift, was typically 1.3% from the measured one (91 crystals) and the entropy at 298 K 1.2% (62), with nine in ten within about 6 and 4%, but one soft polar mode was 30% too low."}, "notes": ["The force constants are from frozen waves at 8 distinct wavevectors, on a superlattice that is at least 13 Å across.", "The LO–TO splitting is from Born charges and ε∞ found by perturbation theory with r²SCAN.", "The sums over the modes are given whether or not the crystal survives to each temperature, and leave out anharmonicity and thermal expansion.", "An instability between the calculated wavevectors could be missed, as could a weak one to a uniform strain.", "The Debye temperature is that of a Debye spectrum with the same mean frequency, and can lie far from the usual one, which rests on the sound waves.", "The dispersion's lines are in the reciprocal axes of the conventional cell, and run from Γ up to the wave that doubles the primitive cell. A point with * is interpolated, which is least sure for the lowest branches, and can make a real mode imaginary. At ζ = 0 the longitudinal modes have their shift for that direction.", "Wavevectors q are in the reciprocal axes of the conventional cell.", "The values leave out spin–orbit coupling.", "The remaining notes are on the crystal's structure and ground state.", "The gap in r²SCAN+rVV10 is typically 20 to 30% too narrow, by our tests."], "values": {"has_imaginary_modes": false, "highest_frequency_cm-1": 372, "optical_frequencies_at_gamma_cm-1": [45, 46, 48, 49, 54, 61, 64, 64, 66, 66, 72, 75, 75, 76, 78, 79, 83, 85, 90, 91, 92, 93, 111, 115, 119, 119, 120, 125, 136, 139, 139, 151, 163, 167, 170, 173, 174, 180, 181, 188, 190, 190, 191, 220, 222, 319, 324, 328, 334, 336, 336, 341, 360, 361, 365, 367, 371], "frequencies_at_zone_boundary_cm-1": {"q = (0, 0, 1/2)": [28, 28, 35, 35, 48, 48, 51, 51, 62, 62, 65, 65, 69, 69, 74, 74, 76, 76, 83, 83, 87, 87, 96, 96, 99, 99, 114, 114, 121, 121, 132, 132, 138, 138, 168, 168, 171, 171, 176, 176, 182, 182, 185, 185, 191, 191, 221, 221, 321, 321, 334, 334, 335, 335, 360, 360, 365, 365, 368, 368], "q = (1/2, 0, 0)": [35, 35, 37, 37, 44, 44, 56, 56, 57, 57, 64, 64, 66, 66, 73, 73, 80, 80, 82, 82, 86, 86, 98, 98, 100, 100, 106, 106, 126, 126, 130, 130, 139, 139, 154, 154, 168, 168, 176, 176, 179, 179, 189, 189, 214, 214, 232, 232, 326, 326, 330, 330, 334, 334, 349, 349, 364, 364, 372, 372], "q = (1/2, 0, 1/2)": [37, 37, 38, 38, 43, 43, 46, 46, 64, 64, 65, 65, 75, 75, 78, 78, 81, 81, 81, 81, 85, 85, 95, 95, 96, 96, 98, 98, 125, 125, 131, 131, 146, 146, 149, 149, 168, 168, 177, 177, 184, 184, 184, 184, 222, 222, 223, 223, 326, 326, 329, 329, 342, 342, 342, 342, 368, 368, 369, 369], "q = (0, 1/2, 1/2)": [39, 39, 43, 43, 55, 55, 57, 57, 57, 57, 65, 65, 70, 70, 79, 79, 83, 83, 85, 85, 91, 91, 100, 100, 112, 112, 120, 120, 130, 130, 138, 138, 150, 150, 161, 161, 164, 164, 170, 170, 177, 177, 181, 181, 191, 191, 214, 214, 325, 325, 336, 336, 344, 344, 359, 359, 359, 359, 369, 369], "q = (0, 1/2, 0)": [43, 43, 44, 44, 49, 49, 60, 60, 64, 64, 69, 69, 74, 74, 76, 76, 78, 78, 82, 82, 88, 88, 98, 98, 118, 118, 121, 121, 127, 127, 138, 138, 152, 152, 159, 159, 165, 165, 170, 170, 178, 178, 184, 184, 188, 188, 214, 214, 326, 326, 334, 334, 349, 349, 358, 358, 363, 363, 365, 365], "q = (1/2, 1/2, 1/2)": [44, 44, 44, 44, 53, 53, 53, 53, 66, 66, 66, 66, 74, 74, 74, 74, 82, 82, 82, 82, 93, 93, 93, 93, 110, 110, 110, 110, 144, 144, 144, 144, 150, 150, 150, 150, 165, 165, 165, 165, 183, 183, 183, 183, 209, 209, 209, 209, 332, 332, 332, 332, 352, 352, 352, 352, 362, 362, 362, 362], "q = (1/2, 1/2, 0)": [49, 49, 49, 49, 55, 55, 55, 55, 63, 63, 63, 63, 70, 70, 70, 70, 82, 82, 82, 82, 94, 94, 94, 94, 114, 114, 114, 114, 140, 140, 140, 140, 151, 151, 151, 151, 167, 167, 167, 167, 183, 183, 183, 183, 209, 209, 209, 209, 332, 332, 332, 332, 351, 351, 351, 351, 362, 362, 362, 362]}, "dispersion_cm-1": {"(ζ, 0, 0)": {"ζ = 0": [0, 0, 0, 45, 46, 48, 49, 54, 61, 64, 64, 66, 66, 73, 75, 75, 78, 78, 79, 83, 85, 90, 92, 92, 93, 111, 115, 119, 119, 120, 125, 136, 139, 139, 151, 163, 167, 170, 173, 174, 180, 181, 188, 190, 191, 220, 222, 247, 319, 324, 328, 334, 336, 336, 341, 360, 365, 367, 368, 371], "ζ = 1/4*": [19, 25, 35, 41, 43, 49, 51, 52, 55, 62, 65, 66, 66, 70, 72, 75, 76, 78, 81, 83, 87, 89, 90, 94, 97, 110, 113, 116, 116, 123, 129, 134, 137, 143, 148, 165, 165, 168, 174, 176, 180, 181, 188, 189, 200, 220, 224, 242, 321, 325, 330, 331, 334, 336, 342, 357, 364, 365, 370, 372], "ζ = 1/2": [35, 35, 37, 37, 44, 44, 56, 56, 57, 57, 64, 64, 66, 66, 73, 73, 80, 80, 82, 82, 86, 86, 98, 98, 100, 100, 106, 106, 126, 126, 130, 130, 139, 139, 154, 154, 168, 168, 176, 176, 179, 179, 189, 189, 214, 214, 232, 232, 326, 326, 330, 330, 334, 334, 349, 349, 364, 364, 372, 372]}, "(0, ζ, 0)": {"ζ = 0": [0, 0, 0, 45, 48, 49, 54, 58, 61, 64, 64, 66, 66, 73, 75, 75, 76, 78, 79, 83, 85, 91, 92, 93, 98, 111, 115, 119, 119, 120, 125, 136, 139, 151, 153, 163, 168, 170, 173, 174, 180, 181, 188, 190, 191, 191, 220, 222, 319, 324, 328, 336, 336, 341, 360, 361, 361, 365, 367, 371], "ζ = 1/4*": [21, 23, 42, 48, 50, 55, 56, 58, 59, 63, 68, 71, 72, 72, 74, 76, 77, 79, 81, 83, 84, 89, 91, 102, 104, 118, 118, 119, 123, 124, 125, 134, 144, 151, 159, 159, 170, 171, 173, 176, 178, 181, 184, 184, 189, 189, 216, 219, 325, 327, 328, 331, 337, 353, 358, 359, 360, 363, 367, 368], "ζ = 1/2": [43, 43, 44, 44, 49, 49, 60, 60, 64, 64, 69, 69, 74, 74, 76, 76, 78, 78, 82, 82, 88, 88, 98, 98, 118, 118, 121, 121, 127, 127, 138, 138, 152, 152, 159, 159, 165, 165, 170, 170, 178, 178, 184, 184, 188, 188, 214, 214, 326, 326, 334, 334, 349, 349, 358, 358, 363, 363, 365, 365]}, "(0, 0, ζ)": {"ζ = 0": [0, 0, 0, 45, 46, 48, 49, 54, 61, 64, 66, 66, 66, 73, 75, 75, 76, 78, 79, 85, 90, 91, 92, 92, 93, 111, 115, 119, 119, 120, 125, 136, 139, 139, 163, 167, 170, 172, 173, 175, 180, 181, 188, 190, 191, 191, 220, 222, 319, 324, 328, 334, 336, 341, 360, 361, 362, 365, 367, 371], "ζ = 1/4*": [14, 18, 26, 39, 46, 48, 49, 55, 60, 63, 67, 67, 70, 71, 73, 74, 75, 76, 81, 82, 89, 91, 93, 94, 95, 108, 114, 117, 120, 121, 127, 137, 137, 139, 165, 169, 170, 172, 173, 177, 180, 181, 186, 188, 191, 191, 220, 222, 320, 323, 330, 335, 335, 338, 360, 361, 362, 365, 367, 370], "ζ = 1/2": [28, 28, 35, 35, 48, 48, 51, 51, 62, 62, 65, 65, 69, 69, 74, 74, 76, 76, 83, 83, 87, 87, 96, 96, 99, 99, 114, 114, 121, 121, 132, 132, 138, 138, 168, 168, 171, 171, 176, 176, 182, 182, 185, 185, 191, 191, 221, 221, 321, 321, 334, 334, 335, 335, 360, 360, 365, 365, 368, 368]}}, "density_of_states": {"bin_width_cm-1": 20, "percent_of_modes": [0, 3, 11, 15, 11, 7, 7, 5, 10, 6, 4, 1, 0, 0, 0, 0, 8, 5, 7]}, "mean_frequency_cm-1": 160, "mean_frequency_by_element_cm-1": {"Ba": 70, "Te": 137, "S": 198}, "debye_temperature_of_the_mean_frequency_K": 307, "widest_gap_cm-1": 72, "branch_groups": [{"branches": 48, "range_cm-1": [0, 247], "kinetic_energy_percent": {"S": 54, "Ba": 25, "Te": 21}}, {"branches": 12, "range_cm-1": [319, 372], "kinetic_energy_percent": {"S": 83, "Te": 17}}], "zero_point_energy_meV_per_atom": 29.7, "vibrational_free_energy_meV_per_atom": {"50 K": 29, "100 K": 23, "200 K": 0, "298 K": -35, "600 K": -182, "1000 K": -437}, "vibrational_entropy_J_per_K_mol_atoms": {"50 K": 6.2, "100 K": 15.4, "200 K": 28.8, "298 K": 37.8, "600 K": 54.7, "1000 K": 67.3}, "isochoric_heat_capacity_J_per_K_mol_atoms": {"50 K": 9.8, "100 K": 16.6, "200 K": 21.7, "298 K": 23.3, "600 K": 24.5, "1000 K": 24.8}, "isochoric_specific_heat_at_298_K_J_per_g_K": 0.323, "mean_on_site_force_constant_N_per_m": {"Ba": 47, "Te": 222, "S": 93}, "rms_displacement_along_one_axis_at_298_K_Å": {"Ba": 0.131, "Te": 0.108, "S": 0.134}, "rms_displacement_along_one_axis_at_0_K_Å": {"Ba": 0.045, "Te": 0.039, "S": 0.061}, "rms_displacement_by_axis_at_298_K_Å": {"Ba": {"a": 0.129, "b": 0.14, "c": 0.123}, "Te": {"a": 0.102, "b": 0.106, "c": 0.115}, "S": {"a": 0.137, "b": 0.137, "c": 0.129}}}, "structure": {"cell": {"a": 7.435, "b": 6.912, "c": 10.981}, "sites": [["Ba", "4c", 0.245, 0.25, 0.0869], ["Te", "4c", 0.4767, 0.25, 0.7552], ["S", "4c", 0.1309, 0.25, 0.5556], ["S", "8d", 0.1232, 0.514, 0.8416]], "relaxed_in": "r²SCAN+rVV10", "starting_structure": "a calculated one from the Materials Project"}, "ground_state": {"method": "r²SCAN+rVV10", "program": "dft", "energy_above_hull_meV_per_atom": 0, "magnetic_order": "none"}, "notes_on_the_results": {"notes": ["The optical frequencies at Γ are without the shift of the longitudinal modes, which takes none above the highest.", "The zone's boundary is listed only where a wave doubles the cell. The softest mode there has 41% of its kinetic energy on Ba, 34% on Te and 25% on S, and moves the atoms mostly along b."]}, "run_times": {"this_property": ["r²SCAN+rVV10 single point, 79 runs: from 14 s (20 atoms, 64 k-points) to 52 s (40 atoms, 32 k-points) on 16 vCPUs (AMD EPYC), summing to 49 min.", "r²SCAN DFPT permittivity and Born charges with their ground state (20 atoms, 36 k-points, 75-point k-mesh for the density and further k-points of its own for the field's response): 75 s on 16 vCPUs (AMD EPYC).", "phonopy, phonon spectrum and thermal properties from given force constants (20 atoms): 3 s on 4 vCPUs (AMD EPYC).", "phonopy, phonon density of states from given force constants (20 atoms): 2 s on 4 vCPUs (AMD EPYC).", "phonopy, phonon dispersion from given force constants (20 atoms): 1 s on 4 vCPUs (AMD EPYC).", "Together these used 13 vCPU-hours."]}}